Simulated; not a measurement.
{"material": "amorphous Al₀.₇La₀.₃O₁.₅ on InGaAs₂", "family": "amorphous insulators on silicon, germanium and other cubic channels", "design": {"channel": "InGaAs2", "host": "Al", "guest": "La", "share": 0.3, "nitrogen": 0}, "what": "one cell of amorphous Al₀.₇La₀.₃O₁.₅", "formula": "Al31La13O66", "method": "Quenched from the melt with the learned potential PET-MAD, which also gave the vibrations, and relaxed with its cell in r²SCAN (our DFT code). The gap with vibrations is from one snapshot, so its difference from the gap at rest is noisy. A gap is at Γ. It passes over one filled level for every 20 anions, and up to as many empty ones that are spread over fewer than ten atoms. Our DFT code is version 0.2.0, and VASP is version 6.6.1, in our patched build r10. PET-MAD gives forces in two ways, as the gradient of its energy and by a quicker direct prediction, which needn't agree with it. This cell was quenched with the gradient, and the glasses in the method's own check against measurements with the direct forces. The optical permittivity is from r²SCAN in VASP.", "check_against_measurements": {"summary": "This method failed its check, against internal photoemission from one group on 12 channels and photoemission from seven groups on silicon. Between channels, a change in the insulator's conduction edge over the channel's valence edge was 0.68 eV off (root mean square), where 0.5 was allowed and predicting no change gives 0.70. A change of insulator was 0.69 eV off for electrons, against 0.64, and 0.87 for holes, against 0.92. Without silica, both were about twice as far off as predicting no change. Against internal photoemission, the conduction edges of insulators other than silica lay 0.5 eV too low on silicon, on average, and 0.5 eV too high on germanium. Barriers for holes were 0.7 eV too high on average, and Al₂O₃'s and HfO₂'s on silicon 0.9 to 2.3 eV too high. Nine of the alloy channels weren't compared, SiGe among them. The channel's gap, which the barrier for electrons subtracts, is unchecked, as are the density, the permittivity and the bonds.", "properties": {}}, "caveats": ["By our own rule, a cell is partly crystallised if its cations' strongest Bragg peak is over half a perfect crystal's. Glassy ones have 0.15 to 0.4 of it, and some lie between.", "The hybrid's gaps of these glasses can miss those of real films by about 2 eV either way. Silica's is 9.9 eV against a measured 8.9 (Afanas'ev and Stesmans, 2000)."], "quench_ps": 13.8, "partly_crystallised": false, "density_g_cm3": 4.093, "optical_permittivity_zz": 3.085, "gap_ev": {"r2scan": 4.351, "hse06": 5.417, "dielectric_dependent_pbe0": 6.85, "dielectric_dependent_pbe0_with_vibrations": 6.642}, "cations": {"Al": {"anions_around": 4.323, "median_bond_angstrom": 1.78}, "La": {"anions_around": 6.769, "median_bond_angstrom": 2.501}}, "largest_force_left_ev_angstrom": 0.038, "structure_from_learned_potential": {"lattice_angstrom": [[11.45, 0.0, 0.0], [0.0, 11.45, 0.0], [0.0, 0.0, 11.45]], "sites_fractional": [["O", 0.7539, 0.7106, 0.4919], ["O", 0.6053, 0.3753, 0.6535], ["O", 0.437, 0.4615, 0.8412], ["La", 0.9658, 0.3209, 0.6216], ["O", 0.2284, 0.5842, 0.8806], ["Al", 0.828, 0.1047, 0.5197], ["O", 0.9971, 0.7321, 0.4887], ["O", 0.6551, 0.5506, 0.1368], ["O", 0.3085, 0.1566, 0.5164], ["La", 0.8467, 0.6189, 0.1177], ["O", 0.6341, 0.8625, 0.88], ["Al", 0.8083, 0.3163, 0.9347], ["O", 0.4326, 0.637, 0.2602], ["O", 0.0663, 0.788, 0.8511], ["Al", 0.3573, 0.382, 0.2367], ["O", 0.5546, 0.6093, 0.6799], ["Al", 0.6672, 0.3982, 0.1749], ["Al", 0.9712, 0.8808, 0.7622], ["Al", 0.9239, 0.8734, 0.167], ["Al", 0.4203, 0.2457, 0.5771], ["Al", 0.4426, 0.5918, 0.4033], ["O", 0.8594, 0.4603, 0.974], ["O", 0.536, 0.2665, 0.4748], ["Al", 0.7086, 0.2874, 0.7181], ["O", 0.9346, 0.2277, 0.9576], ["O", 0.3196, 0.6151, 0.5274], ["O", 0.4339, 0.1851, 0.7176], ["O", 0.0427, 0.5852, 0.1003], ["O", 0.9792, 0.1388, 0.4978], ["O", 0.3898, 0.0043, 0.8527], ["O", 0.3631, 0.4459, 0.381], ["Al", 0.7632, 0.9216, 0.9474], ["O", 0.5382, 0.1081, 0.2772], ["O", 0.8201, 0.3807, 0.7776], ["O", 0.0513, 0.2163, 0.2001], ["O", 0.9623, 0.5202, 0.5605], ["Al", 0.0657, 0.166, 0.8956], ["Al", 0.6318, 0.1703, 0.9935], ["Al", 0.5022, 0.5615, 0.1467], ["O", 0.6768, 0.2324, 0.8593], ["La", 0.0575, 0.3848, 0.0821], ["O", 0.8235, 0.8323, 0.0592], ["O", 0.8435, 0.3841, 0.1972], ["O", 0.3266, 0.2301, 0.2352], ["O", 0.5455, 0.0372, 0.5075], ["Al", 0.0324, 0.4923, 0.425], ["O", 0.729, 0.6293, 0.8442], ["Al", 0.9751, 0.6493, 0.6359], ["La", 0.4435, 0.8775, 0.994], ["O", 0.6411, 0.8028, 0.6563], ["O", 0.8669, 0.9538, 0.841], ["O", 0.1813, 0.2343, 0.9791], ["O", 0.7028, 0.2878, 0.065], ["Al", 0.1556, 0.6878, 0.4935], ["Al", 0.7801, 0.8253, 0.5962], ["O", 0.3774, 0.8992, 0.6257], ["La", 0.2337, 0.0353, 0.7119], ["Al", 0.8402, 0.5293, 0.8366], ["Al", 0.1169, 0.6475, 0.8063], ["O", 0.9796, 0.3529, 0.3863], ["O", 0.1808, 0.0322, 0.3473], ["O", 0.1031, 0.2013, 0.7516], ["Al", 0.8313, 0.4043, 0.3562], ["La", 0.376, 0.9888, 0.3973], ["O", 0.4088, 0.6146, 0.0427], ["La", 0.5438, 0.9942, 0.7082], ["O", 0.7532, 0.1414, 0.391], ["O", 0.1401, 0.5902, 0.3759], ["O", 0.2396, 0.4467, 0.1635], ["Al", 0.124, 0.8662, 0.9678], ["Al", 0.4954, 0.47, 0.6991], ["O", 0.26, 0.8123, 0.0052], ["O", 0.5729, 0.5364, 0.4687], ["Al", 0.2865, 0.4628, 0.5144], ["O", 0.8901, 0.7742, 0.2766], ["O", 0.8916, 0.5511, 0.344], ["O", 0.9463, 0.0043, 0.2398], ["Al", 0.8758, 0.6899, 0.399], ["Al", 0.3802, 0.5986, 0.895], ["La", 0.2194, 0.6519, 0.1552], ["Al", 0.6018, 0.142, 0.4095], ["Al", 0.4339, 0.1366, 0.1735], ["Al", 0.6111, 0.7189, 0.7975], ["O", 0.7861, 0.3787, 0.5077], ["O", 0.8902, 0.7695, 0.6857], ["O", 0.1111, 0.016, 0.9226], ["La", 0.3618, 0.2687, 0.8884], ["Al", 0.3608, 0.7687, 0.5512], ["O", 0.4881, 0.7401, 0.4698], ["O", 0.4605, 0.721, 0.8468], ["Al", 0.6079, 0.6732, 0.5479], ["O", 0.3793, 0.396, 0.6165], ["O", 0.827, 0.9523, 0.5331], ["O", 0.1326, 0.6697, 0.6512], ["O", 0.709, 0.046, 0.0279], ["Al", 0.6339, 0.3909, 0.4824], ["La", 0.8433, 0.1669, 0.2], ["O", 0.0667, 0.9411, 0.6572], ["O", 0.6742, 0.377, 0.3263], ["O", 0.0648, 0.8572, 0.1084], ["La", 0.0296, 0.9398, 0.4472], ["O", 0.2373, 0.8146, 0.4626], ["O", 0.4942, 0.4057, 0.1675], ["La", 0.1477, 0.2318, 0.3858], ["La", 0.1598, 0.0579, 0.1427], ["O", 0.3604, 0.0013, 0.1667], ["O", 0.4834, 0.1741, 0.0306], ["O", 0.978, 0.5765, 0.7841], ["O", 0.7781, 0.1767, 0.6433], ["O", 0.1504, 0.4008, 0.5159]]}, "structure_after_r2scan": {"lattice_angstrom": [[11.149, 0.129, 0.125], [0.129, 11.606, 0.202], [0.125, 0.202, 11.603]], "sites_fractional": [["O", 0.7532, 0.7139, 0.4909], ["O", 0.6103, 0.3885, 0.6528], ["O", 0.4394, 0.4596, 0.8408], ["La", 0.9794, 0.3247, 0.6227], ["O", 0.2317, 0.5884, 0.867], ["Al", 0.8228, 0.1133, 0.5305], ["O", 0.9915, 0.7359, 0.476], ["O", 0.6565, 0.5429, 0.1285], ["O", 0.305, 0.1598, 0.5276], ["La", 0.839, 0.628, 0.0934], ["O", 0.6383, 0.8631, 0.869], ["Al", 0.8063, 0.3142, 0.9369], ["O", 0.437, 0.6381, 0.2546], ["O", 0.0673, 0.7897, 0.8516], ["Al", 0.3602, 0.3784, 0.2503], ["O", 0.5335, 0.621, 0.678], ["Al", 0.6706, 0.3929, 0.1801], ["Al", 0.9715, 0.881, 0.7585], ["Al", 0.9172, 0.866, 0.1657], ["Al", 0.4179, 0.249, 0.5798], ["Al", 0.4473, 0.5975, 0.3988], ["O", 0.8561, 0.4551, 0.9685], ["O", 0.5381, 0.2722, 0.4795], ["Al", 0.7058, 0.2896, 0.7202], ["O", 0.9325, 0.2219, 0.9645], ["O", 0.3178, 0.6171, 0.5208], ["O", 0.4414, 0.1868, 0.7169], ["O", 0.0362, 0.5762, 0.0958], ["O", 0.9785, 0.1453, 0.5162], ["O", 0.3994, 0.9999, 0.8433], ["O", 0.3723, 0.4506, 0.3846], ["Al", 0.761, 0.928, 0.9379], ["O", 0.5715, 0.1345, 0.2587], ["O", 0.8276, 0.375, 0.773], ["O", 0.0458, 0.1972, 0.2091], ["O", 0.9635, 0.5246, 0.5569], ["Al", 0.07, 0.1645, 0.9063], ["Al", 0.6238, 0.1773, 0.9937], ["Al", 0.4998, 0.5534, 0.1455], ["O", 0.6729, 0.2474, 0.8649], ["La", 0.0479, 0.3731, 0.0999], ["O", 0.8228, 0.8394, 0.0497], ["O", 0.8435, 0.3674, 0.2007], ["O", 0.338, 0.227, 0.2567], ["O", 0.546, 0.043, 0.4925], ["Al", 0.0346, 0.4943, 0.4203], ["O", 0.7293, 0.6244, 0.8337], ["Al", 0.9724, 0.6507, 0.6296], ["La", 0.4516, 0.8848, 0.9906], ["O", 0.6381, 0.8021, 0.653], ["O", 0.8672, 0.961, 0.832], ["O", 0.1814, 0.2284, 0.9931], ["O", 0.7005, 0.2835, 0.069], ["Al", 0.1552, 0.6901, 0.4853], ["Al", 0.7797, 0.826, 0.5894], ["O", 0.3799, 0.8968, 0.6195], ["La", 0.241, 0.0391, 0.7104], ["Al", 0.8413, 0.5209, 0.8295], ["Al", 0.1162, 0.6525, 0.7979], ["O", 0.9911, 0.357, 0.3794], ["O", 0.1826, 0.0315, 0.3529], ["O", 0.1192, 0.2087, 0.7666], ["Al", 0.8358, 0.398, 0.3559], ["La", 0.3816, 0.9807, 0.3989], ["O", 0.3876, 0.5803, 0.0488], ["La", 0.5583, 0.0016, 0.6978], ["O", 0.7611, 0.1513, 0.3963], ["O", 0.1408, 0.5967, 0.3708], ["O", 0.2251, 0.4311, 0.1923], ["Al", 0.125, 0.863, 0.9686], ["Al", 0.4915, 0.4763, 0.6977], ["O", 0.2662, 0.8145, 0.011], ["O", 0.5763, 0.5429, 0.4739], ["Al", 0.29, 0.4662, 0.5141], ["O", 0.8663, 0.7581, 0.2593], ["O", 0.8902, 0.5454, 0.3448], ["O", 0.9405, 0.9885, 0.2427], ["Al", 0.8706, 0.6849, 0.3896], ["Al", 0.3823, 0.5924, 0.9002], ["La", 0.2104, 0.6418, 0.1581], ["Al", 0.6041, 0.1553, 0.4029], ["Al", 0.4427, 0.1426, 0.1769], ["Al", 0.6106, 0.7205, 0.7956], ["O", 0.7942, 0.3651, 0.5094], ["O", 0.8933, 0.7749, 0.6801], ["O", 0.1124, 0.0141, 0.9313], ["La", 0.3521, 0.2744, 0.8801], ["Al", 0.3588, 0.7675, 0.5525], ["O", 0.4864, 0.7453, 0.4615], ["O", 0.4719, 0.7127, 0.8731], ["Al", 0.6038, 0.6779, 0.5475], ["O", 0.3769, 0.3979, 0.6215], ["O", 0.8197, 0.9601, 0.538], ["O", 0.1307, 0.6776, 0.6431], ["O", 0.6917, 0.0438, 0.014], ["Al", 0.6372, 0.3957, 0.4873], ["La", 0.8311, 0.1527, 0.2017], ["O", 0.073, 0.9438, 0.6588], ["O", 0.6743, 0.3895, 0.3329], ["O", 0.0634, 0.8454, 0.1094], ["La", 0.0305, 0.9453, 0.4595], ["O", 0.236, 0.8175, 0.4611], ["O", 0.4974, 0.401, 0.177], ["La", 0.1539, 0.2306, 0.3841], ["La", 0.1597, 0.0446, 0.15], ["O", 0.3756, 0.0055, 0.1793], ["O", 0.4708, 0.1831, 0.029], ["O", 0.9788, 0.5776, 0.7776], ["O", 0.7437, 0.1638, 0.6508], ["O", 0.1533, 0.4033, 0.5132]]}, "run_times": ["r²SCAN and HSE06 on the channel's crystal in our DFT code (8 atoms): 279 s on 16 vCPUs (AMD EPYC).", "melt and quench of the insulator on the channel with PET-MAD, 10 runs (250 atoms): 653 to 1,737 s each on 16 vCPUs (AMD EPYC, Intel Xeon).", "r²SCAN relaxation of the stack in our DFT code, 10 runs (250 atoms): 226 to 835 s each on 16 vCPUs (AMD EPYC, Intel Xeon).", "melt, quench and vibrations of the glass with PET-MAD, on its energy's gradient, 6 runs (110 atoms): 4,251 to 4,314 s each on 4 vCPUs (AMD EPYC).", "r²SCAN relaxation of the glass in our DFT code, 6 runs (110 atoms): 75 to 379 s each on 16 vCPUs (AMD EPYC, Intel Xeon).", "levels of the glass in our DFT code, once with HSE06 and twice with dielectric-dependent PBE0, 6 runs (110 atoms): 180 to 323 s each on 16 vCPUs (AMD EPYC)."]}